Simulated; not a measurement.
{"formula": "LaAgSeS", "space_group": "R-3m", "property": "band gap", "method": {"name": "HSE06, without phonons or spin–orbit coupling, but for the values that name the coupling", "program": "dft", "known_error": "In our tests on 80 compounds of Cu or Ag, HSE06 missed the measured gap by 0.35 eV on average, and was usually too narrow."}, "notes": ["HSE06's band edges were sought on its k-mesh, at points where the ground state's bands lie at or near their edges, and where its own levels pointed to a narrower gap. So a place that symmetry doesn't fix is usually taken from those bands, and is only rough.", "Coordinates of k are in the reciprocal axes of the conventional cell."], "values": {"band_gap_eV": 2.57, "gap_type": "indirect", "valence_top_at": "near k = (0.1, 0, 0.83)", "conduction_bottom_at": "Γ", "least_direct_gap_eV": 2.63, "least_direct_gap_at": "Γ", "band_gap_with_spin_orbit_eV": 2.54}, "structure": {"cell": {"a": 4.573, "c": 33.375}, "sites": [["Ag", "6c", 0, 0, 0.1937], ["La", "6c", 0, 0, 0.3908], ["Se", "6c", 0, 0, 0.1124], ["S", "6c", 0, 0, 0.3025]], "relaxed_in": "r²SCAN+rVV10", "starting_structure": "a calculated one from the Alexandria database"}, "ground_state": {"method": "r²SCAN+rVV10", "program": "dft", "energy_above_hull_meV_per_atom": 41, "band_gap_eV": 2.05, "magnetic_order": "none"}, "notes_on_the_results": {"notes": ["At their nearest, the two edges' k-points lie 0.23 Å⁻¹ apart.", "The gap with spin–orbit coupling is HSE06's, less the 0.03 eV that the coupling takes from the gap in r²SCAN on this structure."]}, "run_times": {"this_property": ["HSE06 single point with band energies (8 atoms, 50 k-points, bands at 3 k-points): 22 s on 16 vCPUs (AMD EPYC).", "r²SCAN single point, 2 runs (8 atoms): 6 s (50 k-points) and 11 s (242 k-points) on 4 vCPUs (AMD EPYC).", "r²SCAN single point with band energies, 2 runs (8 atoms, 50 k-points): 8 s (bands at 20 k-points) and 32 s (bands at 57 k-points) on 4 vCPUs (AMD EPYC).", "r²SCAN+SOC single point with band energies (8 atoms, 50 k-points, with a search for the band edges over many further k-points): 14 s on 16 vCPUs (AMD EPYC).", "Together these used 13 vCPU-minutes.", "Of these, the runs added for a study of the band edges with spin–orbit coupling (methods run: r²SCAN, r²SCAN+SOC) used 7.5 vCPU-minutes.", "A calculation may also rest on runs that weren't added for it."]}}